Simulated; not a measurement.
{"formula": "Cr2Ti5O13", "space_group": "P-1", "property": "Bader charges", "method": {"name": "r²SCAN+U (U = 1 eV on Cr and 1.4 eV on Ti), with Bader's analysis of the density", "program": "our DFT code", "known_error": "In our tests on over 100 crystals, our DFT code's and VASP's mean charges of an element differed by 0.01 e in the median, and by about 0.3 e at most, in perchlorates, where our DFT code's match a calculation with all the electrons."}, "notes": ["Sites are numbered by element in the order of the structure's list, and are given only where an element's atoms differ by 0.05 e or more.", "A Bader charge is not an oxidation state: in a salt it's usually smaller, and in an alloy it also counts how the atoms share the space.", "Our own script averages the atoms' charges, and gives any maximum of the density on a bond between two like atoms of a non-metal or metalloid to those atoms.", "The remaining notes are on the crystal's structure and ground state.", "In our tests on oxides, the gap in r²SCAN with a U missed measured ones by 0.5 eV on average, and was about as often too wide as too narrow.", "r²SCAN+U can choose the wrong magnetic order, or give one to a crystal that really has none."], "structure": {"cell": {"a": 5.464, "b": 7.159, "c": 11.238, "alpha": 96.2, "beta": 90.47, "gamma": 108.61}, "sites": [["Cr", "2i", 0.1856, 0.2055, 0.5483], ["Cr", "2i", 0.1966, 0.7038, 0.5459], ["Ti", "1a", 0, 0, 0], ["Ti", "1c", 0, 0.5, 0], ["Ti", "2i", 0.2165, 0.0039, 0.2956], ["Ti", "2i", 0.2308, 0.5131, 0.306], ["Ti", "2i", 0.3833, 0.74, 0.8457], ["Ti", "2i", 0.3902, 0.2389, 0.8497], ["O", "2i", 0.0297, 0.5741, 0.8351], ["O", "2i", 0.0536, 0.4323, 0.5948], ["O", "2i", 0.1122, 0.2657, 0.9499], ["O", "2i", 0.1259, 0.2614, 0.3757], ["O", "2i", 0.1486, 0.1332, 0.7106], ["O", "2i", 0.2028, 0.9491, 0.4687], ["O", "2i", 0.2447, 0.0961, 0.141], ["O", "2i", 0.2814, 0.9739, 0.9012], ["O", "2i", 0.3213, 0.7847, 0.2462], ["O", "2i", 0.3594, 0.6661, 0.0104], ["O", "2i", 0.4252, 0.8127, 0.6865], ["O", "2i", 0.4486, 0.6495, 0.4402], ["O", "2i", 0.4989, 0.5027, 0.7953]], "relaxed_in": "r²SCAN+U (U = 1 eV on Cr and 1.4 eV on Ti)", "starting_structure": "a calculated one from the Open Quantum Materials Database"}, "values": {"mean_charges_e": {"Cr": 1.88, "Ti": 2.41, "O": -1.22}, "charges_of_unlike_sites_e": {"O1": -1.22, "O2": -1.23, "O3": -1.21, "O4": -1.27, "O5": -1.2, "O6": -1.24, "O7": -1.22, "O8": -1.21, "O9": -1.2, "O10": -1.21, "O11": -1.21, "O12": -1.17, "O13": -1.21}, "mean_basin_volumes_Å3": {"Cr": 7.7, "Ti": 6.8, "O": 12.1}}, "ground_state": {"method": "r²SCAN+U", "program": "our DFT code", "energy_above_hull_meV_per_atom": 28, "magnetic_order": "antiferromagnetic"}, "run_times": {"this_property": ["Our DFT code, r²SCAN+U single point with Bader charges (80 atoms, 60 k-points, spin-polarised): 2.9 min on 32 vCPUs (AMD EPYC)."]}}